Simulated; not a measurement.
{"material": "amorphous Ta₃₈Ni₂₆B₂₂W₁₄", "nominal_atomic_percent": {"B": 22.0, "Ni": 26.0, "Ta": 38.0, "W": 14.0}, "how_its_cells_were_made": "The learned potential PET-MAD-S 1.6 cooled 6 melts of about 100 atoms (starting temperature 4500 K) at 120 K/ps, with its pressure corrected to DFT's, to 45% of their starting temperature, and then to 300 K in a few ps. VASP, in r²SCAN at one k-point, without spin, then relaxed each glass's atoms and volume at 0 K. So fast a quench leaves more disorder than a real glass has, and the composition may really crystallise or unmix.", "cell": "Number 6 of 6. One cell's values scatter about the glass's.", "atoms_in_the_cell": {"B": 22, "Ni": 26, "Ta": 38, "W": 14}, "structure": {"method": "A learned potential's quench, relaxed in r²SCAN by VASP.", "cubic_cell_side_angstrom": 10.997, "positions_angstrom": {"B": [[4.88, 10.57, 1.61], [5.69, 1.32, 9.76], [0.6, 10.71, 8.9], [0.91, 9.65, 2.72], [1.27, 8.08, 5.96], [9.43, 7.52, 4.01], [8.54, 1.54, 5.23], [5.16, 7.32, 2.03], [9.1, 8.07, 0.44], [5.44, 5.14, 4.95], [7.19, 2.13, 2.17], [3.81, 3.26, 7.91], [5.63, 10.55, 9.3], [6.83, 4.83, 10.36], [3.51, 2.52, 0.56], [9.86, 4.75, 0.43], [2.61, 9.24, 10.82], [10.1, 4.38, 2.28], [9.33, 0.29, 4.18], [2.33, 5.37, 3.02], [8.54, 9.81, 7.83], [1.32, 6.27, 10.23]], "Ni": [[2.11, 1.76, 1.88], [5.2, 3.35, 6.27], [8.01, 9.17, 4.26], [10.51, 1.4, 9.73], [7.69, 9.41, 0.55], [3.07, 3.98, 1.64], [4.82, 1.48, 4.89], [3.92, 10.47, 5.9], [10.64, 7.05, 5.64], [4.57, 10.57, 3.61], [1.78, 2.55, 10.66], [7.55, 4.96, 6.03], [2.95, 7.46, 9.76], [6.24, 0.16, 0.29], [1.07, 8.86, 9.38], [6.61, 2.52, 0.05], [0.46, 3.65, 6.87], [5.03, 4.47, 0.07], [8.58, 10.7, 6.03], [10.98, 0.63, 2.83], [6.83, 1.5, 6.35], [2.38, 9.08, 4.49], [5.52, 8.75, 4.87], [9.85, 5.53, 7.31], [10.13, 0.27, 7.67], [4.18, 2.58, 9.76]], "Ta": [[10.95, 1.5, 5.55], [8.72, 3.38, 9.9], [6.29, 9.89, 6.91], [4.92, 1.85, 2.2], [3.7, 3.69, 4.17], [2.24, 0.58, 4.0], [2.94, 4.7, 9.65], [5.15, 6.44, 9.26], [0.96, 10.92, 0.49], [1.75, 1.67, 8.43], [0.2, 4.25, 9.37], [7.69, 0.79, 8.85], [5.04, 8.83, 0.01], [7.22, 8.48, 9.18], [9.71, 9.84, 10.03], [7.87, 4.3, 1.59], [3.13, 9.11, 2.11], [1.33, 6.7, 7.9], [1.56, 10.32, 6.81], [9.24, 2.42, 3.24], [3.53, 9.67, 8.69], [8.65, 0.94, 0.79], [1.52, 5.33, 5.39], [7.02, 0.47, 3.8], [0.9, 3.42, 3.46], [3.96, 6.79, 4.07], [6.21, 3.55, 8.49], [9.55, 9.43, 2.33], [8.94, 2.94, 7.05], [4.68, 1.1, 7.71], [3.52, 8.01, 6.54], [6.78, 3.32, 4.26], [0.7, 8.1, 0.7], [10.76, 9.57, 4.85], [9.94, 6.67, 9.92], [7.07, 6.64, 3.76], [0.93, 7.22, 3.32], [9.53, 5.07, 4.48]], "W": [[3.25, 6.53, 1.06], [9.49, 6.54, 1.94], [3.7, 0.37, 10.85], [2.63, 2.39, 6.12], [6.25, 9.08, 2.5], [7.7, 5.88, 8.5], [8.26, 7.78, 6.27], [6.9, 6.72, 0.6], [5.91, 6.68, 6.58], [5.22, 5.08, 2.46], [10.68, 2.7, 0.92], [3.71, 5.25, 6.85], [10.3, 8.53, 7.65], [0.9, 5.25, 1.12]]}}, "density": {"method": "The volume that VASP's r²SCAN gave after the learned potential's quench.", "known_error": "Against 31 measured amorphous metals it was 3% high on average, and its root-mean-square error in a change was 9%.", "g_per_cm3": 14.0}, "resistivity": {"method": "Calculated by the Kubo–Greenwood formula, in r²SCAN without spin, by our plane-wave PAW DFT code, at 500 eV on a shifted 3×3×3 mesh. The formula's delta function is broadened to a half-width of 0.1 eV at 1/e of its height. The conductivity is averaged over the axes. The structure is VASP's relaxed one, with no thermal motion, so the temperature enters only by the Fermi function. Spin–orbit coupling, localisation beyond the cell, and a real sample's impurities, voids and surfaces are left out.", "known_error": "It narrowly missed our bar on 93 measured amorphous metals with under 40% of Mn, Fe and Co. It was about 10% low on average, and the root-mean-square error of the logarithm was 26% (32% among films), against 53% for one constant. By a split made afterwards, the 71 that are based on transition metals give 21% against 28%, with 83% of clearly different pairs in the right order, where our bar is 85%. All ten that measure over 300 µΩ cm came out at 0.4 to 0.7 of that. Only one of the 93 held nitrogen, and none was a boride or phosphide of an early transition metal.", "cautions": ["Some of these results are doubtful; see the notes after them."], "at_300_k_microohm_cm": 189.0, "at_other_broadenings_microohm_cm": {"0.05 eV": 212.0, "0.2 eV": 170.0, "0.4 eV": 163.0}, "notes_on_the_results": {"cautions": ["In this cell, the program found no broadening at which the conductivity is level at 300 K.", "Among the checked alloys that were calculated at 100 to 200 µΩ cm, one constant did as well as this method (22%), so a small difference from another such alloy may not be real."]}}, "density_of_states": {"method": "Our sums over the same levels, in r²SCAN without spin, by our plane-wave PAW DFT code, each broadened by exp(−x²/s²) with s = 0.15 eV, and counting both spins.", "known_error": "It wasn't checked against measurements. A measured Sommerfeld coefficient is larger than the bare one, by the electrons' coupling to vibrations and spins.", "at_the_fermi_level_per_ev_and_atom": 0.58}, "run_times": ["r²SCAN ground state and Kubo–Greenwood sums in our DFT code (100 atoms): 212 s on 16 vCPUs (AMD EPYC)."]}